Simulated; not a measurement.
{"material": "amorphous La₀.₈Ta₀.₂O₁.₇ on GaN", "family": "amorphous insulators on GaN and silicon carbide", "design": {"channel": "GaN", "host": "La", "guest": "Ta", "share": 0.2, "nitrogen": 0}, "what": "one cell of amorphous La₀.₈Ta₀.₂O₁.₇", "formula": "La27Ta7O58", "method": "Quenched from the melt with the learned potential PET-MAD, which also gave the vibrations, and relaxed with its cell in r²SCAN (our DFT code). The gap with vibrations is from one snapshot, so its difference from the gap at rest is noisy. A gap is at Γ. It passes over one filled level for every 20 anions, and up to as many empty ones that are spread over fewer than ten atoms. The optical permittivity is from r²SCAN in VASP.", "check_against_measurements": {"summary": "Barriers for holes were compared with 18 photoemission values from three groups, mostly of simple oxides on GaN. A change of insulator within one group's values was 0.63 eV off, against 1.03 eV for predicting no change, but among the metal oxides alone it was hardly better than predicting no change. Barriers for electrons failed the same check (1.6 eV off, no better than no change), and oxynitrides, the interface's own dipole and the other properties are unchecked.", "properties": {"barrier for holes": {"bar": "missed, with an error in a change of 0.63 eV, where 0.5 was allowed and predicting no change gives 1.03", "least_change_taken_as_resolved": "0.65 eV"}}, "failed": {"barrier for electrons": "an error in a change of 1.63 eV, against a bar of 0.50 and 1.60 for predicting no change"}}, "known_limit": "Against 12 measured cases on GaN and SiC, ten of this method's conduction edges were within about 0.8 eV, as often high as low. MgO's was about 3 eV too low, and that of an oxide of Al and Ti 1.5 eV too high. So a change in the barrier for electrons between insulators was no better than predicting none.", "caveats": ["By our own rule, a cell is partly crystallised if its cations' strongest Bragg peak is over half a perfect crystal's. Glassy ones have 0.15 to 0.4 of it, and some lie between.", "The hybrid's gaps of these glasses can miss those of real films by about 2 eV either way. Silica's is 9.9 eV against a measured 8.9 (Afanas'ev and Stesmans, 2000), and MgO's barriers on GaN are 2.3 eV for holes and 0.1 for electrons, against a measured 1.2 and 2.8 (Supardan and colleagues, 2019)."], "quench_ps": 13.8, "partly_crystallised": false, "density_g_cm3": 6.335, "optical_permittivity_zz": 4.087, "gap_ev": {"r2scan": 3.943, "hse06": 4.966, "dielectric_dependent_pbe0": 5.668, "dielectric_dependent_pbe0_with_vibrations": 5.231}, "cations": {"La": {"anions_around": 6.519, "median_bond_angstrom": 2.47}, "Ta": {"anions_around": 5.714, "median_bond_angstrom": 1.971}}, "largest_force_left_ev_angstrom": 0.028, "structure_from_learned_potential": {"lattice_angstrom": [[11.533, 0.0, 0.0], [0.0, 11.533, 0.0], [0.0, 0.0, 11.533]], "sites_fractional": [["O", 0.7592, 0.2139, 0.8447], ["O", 0.4854, 0.351, 0.436], ["O", 0.8837, 0.043, 0.7385], ["La", 0.4985, 0.0133, 0.2862], ["O", 0.3684, 0.1581, 0.7513], ["La", 0.8947, 0.5855, 0.2281], ["La", 0.1302, 0.3799, 0.9856], ["La", 0.1857, 0.9349, 0.1995], ["O", 0.207, 0.189, 0.9167], ["O", 0.7883, 0.218, 0.2054], ["O", 0.0159, 0.1978, 0.2484], ["O", 0.3737, 0.9033, 0.8576], ["O", 0.5897, 0.7707, 0.1091], ["La", 0.9222, 0.2491, 0.66], ["La", 0.613, 0.6959, 0.7275], ["O", 0.8131, 0.4237, 0.0831], ["O", 0.0585, 0.7074, 0.5571], ["O", 0.8166, 0.4322, 0.725], ["O", 0.4787, 0.1519, 0.1254], ["La", 0.8642, 0.8758, 0.6311], ["La", 0.3927, 0.2953, 0.2341], ["O", 0.1241, 0.1235, 0.698], ["O", 0.8646, 0.7292, 0.4232], ["O", 0.9916, 0.9343, 0.4869], ["O", 0.8099, 0.6662, 0.0626], ["O", 0.4104, 0.6727, 0.9934], ["O", 0.137, 0.9471, 0.9951], ["Ta", 0.0248, 0.7826, 0.4066], ["O", 0.2442, 0.3313, 0.596], ["O", 0.6274, 0.5512, 0.8706], ["La", 0.5516, 0.672, 0.4085], ["O", 0.6835, 0.9051, 0.7423], ["O", 0.0609, 0.3209, 0.7851], ["O", 0.4497, 0.4443, 0.6639], ["O", 0.2614, 0.3972, 0.8208], ["La", 0.6206, 0.5586, 0.1], ["Ta", 0.647, 0.1226, 0.5186], ["O", 0.4857, 0.7751, 0.5927], ["O", 0.6181, 0.1271, 0.6862], ["O", 0.7669, 0.0175, 0.5074], ["La", 0.6502, 0.2331, 0.0427], ["Ta", 0.4274, 0.7636, 0.1437], ["O", 0.0501, 0.5528, 0.8944], ["O", 0.2767, 0.9342, 0.6157], ["La", 0.3837, 0.0741, 0.9608], ["La", 0.2797, 0.7479, 0.5663], ["Ta", 0.7264, 0.0505, 0.8268], ["O", 0.6525, 0.5842, 0.5638], ["O", 0.2883, 0.0836, 0.3108], ["Ta", 0.2279, 0.2381, 0.7528], ["La", 0.6327, 0.3463, 0.7309], ["La", 0.8469, 0.5439, 0.8912], ["O", 0.822, 0.9996, 0.955], ["La", 0.1209, 0.5121, 0.7116], ["La", 0.1736, 0.0458, 0.4972], ["La", 0.4618, 0.971, 0.6877], ["O", 0.4457, 0.6095, 0.2231], ["O", 0.695, 0.569, 0.29], ["La", 0.6875, 0.362, 0.3484], ["O", 0.7248, 0.2741, 0.5435], ["La", 0.7696, 0.8638, 0.0988], ["La", 0.8507, 0.5648, 0.5607], ["O", 0.5716, 0.3729, 0.1784], ["Ta", 0.3715, 0.421, 0.522], ["La", 0.0248, 0.0799, 0.902], ["La", 0.2453, 0.7744, 0.9139], ["La", 0.2415, 0.5617, 0.2393], ["O", 0.3851, 0.9248, 0.1113], ["O", 0.3643, 0.5774, 0.4703], ["O", 0.5323, 0.3276, 0.9117], ["La", 0.88, 0.0536, 0.3335], ["O", 0.1837, 0.8496, 0.3945], ["O", 0.621, 0.1697, 0.3623], ["La", 0.0716, 0.3395, 0.4004], ["O", 0.4467, 0.8176, 0.3066], ["O", 0.9807, 0.8799, 0.257], ["O", 0.5902, 0.0559, 0.9197], ["O", 0.5099, 0.0316, 0.4984], ["La", 0.4176, 0.4869, 0.894], ["O", 0.7128, 0.9665, 0.2451], ["O", 0.0033, 0.1773, 0.4862], ["O", 0.9723, 0.2448, 0.0187], ["O", 0.886, 0.4017, 0.3243], ["O", 0.2506, 0.7434, 0.1431], ["O", 0.0476, 0.4332, 0.1714], ["O", 0.303, 0.4206, 0.0941], ["Ta", 0.921, 0.3062, 0.1625], ["O", 0.267, 0.3971, 0.369], ["O", 0.263, 0.6554, 0.7512], ["O", 0.0693, 0.6451, 0.317], ["O", 0.8233, 0.6875, 0.7221], ["O", 0.0007, 0.4282, 0.5632]]}, "structure_after_r2scan": {"lattice_angstrom": [[12.132, 0.114, -0.193], [0.114, 11.319, -0.176], [-0.193, -0.176, 11.355]], "sites_fractional": [["O", 0.738, 0.2243, 0.8718], ["O", 0.4725, 0.3333, 0.42], ["O", 0.8846, 0.0613, 0.7427], ["La", 0.4444, 0.0259, 0.3088], ["O", 0.3584, 0.1569, 0.783], ["La", 0.8696, 0.6163, 0.2265], ["La", 0.1219, 0.4064, 0.9893], ["La", 0.1673, 0.9105, 0.2109], ["O", 0.1922, 0.2018, 0.9318], ["O", 0.7747, 0.2305, 0.1804], ["O", 0.9919, 0.2053, 0.2257], ["O", 0.3529, 0.8977, 0.8448], ["O", 0.5712, 0.7546, 0.0999], ["La", 0.9311, 0.2502, 0.6536], ["La", 0.6348, 0.7074, 0.7223], ["O", 0.7981, 0.4467, 0.0758], ["O", 0.122, 0.6249, 0.4984], ["O", 0.8226, 0.4266, 0.7214], ["O", 0.4451, 0.1572, 0.1295], ["La", 0.8781, 0.8727, 0.6342], ["La", 0.3855, 0.3366, 0.2164], ["O", 0.1226, 0.1206, 0.7092], ["O", 0.9, 0.7266, 0.4577], ["O", 0.0698, 0.8549, 0.5849], ["O", 0.7988, 0.6814, 0.0409], ["O", 0.4033, 0.6655, 0.9882], ["O", 0.147, 0.9539, 0.998], ["Ta", 0.053, 0.7641, 0.431], ["O", 0.2506, 0.3188, 0.605], ["O", 0.6436, 0.56, 0.8549], ["La", 0.5418, 0.6596, 0.4095], ["O", 0.708, 0.9037, 0.7445], ["O", 0.0677, 0.3326, 0.7762], ["O", 0.4566, 0.4184, 0.658], ["O", 0.2576, 0.4024, 0.8322], ["La", 0.619, 0.5487, 0.0704], ["Ta", 0.6637, 0.1145, 0.5133], ["O", 0.4926, 0.7768, 0.6034], ["O", 0.6381, 0.126, 0.6894], ["O", 0.783, 0.0088, 0.5043], ["La", 0.6171, 0.2239, 0.0414], ["Ta", 0.4212, 0.7519, 0.1486], ["O", 0.0562, 0.5787, 0.8811], ["O", 0.3143, 0.9576, 0.584], ["La", 0.3363, 0.0568, 0.9752], ["La", 0.299, 0.756, 0.5815], ["Ta", 0.7385, 0.0588, 0.8294], ["O", 0.6525, 0.5733, 0.5642], ["O", 0.2579, 0.06, 0.3228], ["Ta", 0.2226, 0.2406, 0.7637], ["La", 0.6438, 0.3554, 0.7365], ["La", 0.8608, 0.5555, 0.8831], ["O", 0.8402, 0.0054, 0.9544], ["La", 0.122, 0.5135, 0.6944], ["La", 0.1567, 0.0357, 0.5068], ["La", 0.4665, 0.9901, 0.6955], ["O", 0.4266, 0.6049, 0.2349], ["O", 0.6901, 0.5773, 0.2973], ["La", 0.6839, 0.3568, 0.3383], ["O", 0.7208, 0.2742, 0.5374], ["La", 0.7251, 0.8711, 0.0556], ["La", 0.8375, 0.5434, 0.5436], ["O", 0.5657, 0.3801, 0.1783], ["Ta", 0.3667, 0.4033, 0.5155], ["La", 0.0212, 0.0884, 0.913], ["La", 0.2366, 0.7638, 0.9197], ["La", 0.2244, 0.589, 0.282], ["O", 0.3674, 0.9154, 0.1255], ["O", 0.3687, 0.5663, 0.4819], ["O", 0.5374, 0.3699, 0.9276], ["La", 0.8714, 0.064, 0.3149], ["O", 0.2144, 0.798, 0.3903], ["O", 0.6493, 0.1395, 0.3481], ["La", 0.0593, 0.3365, 0.3817], ["O", 0.4727, 0.8231, 0.3057], ["O", 0.0299, 0.9302, 0.3626], ["O", 0.615, 0.0317, 0.931], ["O", 0.5227, 0.0448, 0.5041], ["La", 0.4122, 0.5066, 0.8478], ["O", 0.8117, 0.9024, 0.2201], ["O", 0.9982, 0.1723, 0.4756], ["O", 0.9599, 0.2761, 0.9966], ["O", 0.8709, 0.4106, 0.3245], ["O", 0.251, 0.7314, 0.1378], ["O", 0.016, 0.448, 0.1708], ["O", 0.2605, 0.4481, 0.1219], ["Ta", 0.9016, 0.3251, 0.1429], ["O", 0.2553, 0.3902, 0.3768], ["O", 0.2698, 0.6429, 0.7505], ["O", 0.0457, 0.6972, 0.2692], ["O", 0.838, 0.6838, 0.7089], ["O", 0.9939, 0.4191, 0.5543]]}, "run_times": ["r²SCAN and HSE06 on the channel's crystal in our DFT code (4 atoms): 11 s on 16 vCPUs (Intel Xeon).", "melt, quench and vibrations of the glass with PET-MAD, 6 runs (92 atoms): 777 to 932 s each on 4 vCPUs (Intel Xeon).", "r²SCAN relaxation of the glass in our DFT code, 6 runs (92 atoms): 192 to 1,017 s each on 16 vCPUs (AMD EPYC, Intel Xeon).", "levels of the glass in our DFT code, once with HSE06 and twice with dielectric-dependent PBE0, 6 runs (92 atoms): 218 to 322 s each on 16 vCPUs (AMD EPYC).", "melt and quench of the insulator on the channel with PET-MAD, 10 runs (274 atoms): 788 to 3,879 s each on 16 vCPUs (AMD EPYC, Intel Xeon).", "r²SCAN relaxation of the stack in our DFT code, 10 runs (364 atoms): 490 to 1,588 s each on 16 vCPUs (AMD EPYC, Intel Xeon)."]}